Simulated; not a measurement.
{"formula": "K2LiSbBr6", "space_group": "R-3", "property": "Bader charges", "method": {"name": "r²SCAN+rVV10, with Bader's analysis of the density", "program": "our DFT code", "known_error": "In our tests on over 100 crystals, our DFT code's and VASP's mean charges of an element differed by 0.01 e in the median, and by about 0.3 e at most, in perchlorates, where our DFT code's match a calculation with all the electrons."}, "notes": ["A Bader charge is not an oxidation state: in a salt it's usually smaller, and in an alloy it also counts how the atoms share the space.", "Our own script averages the atoms' charges, and gives any maximum of the density on a bond between two like atoms of a non-metal or metalloid to those atoms.", "The values leave out spin–orbit coupling.", "The remaining notes are on the crystal's structure and ground state.", "The gap of a halide in r²SCAN+rVV10 is typically 25 to 35% too narrow, by our tests.", "With spin–orbit coupling a gap in r²SCAN+rVV10 is usually too narrow, so it needn't be nearer the real one than the gap without."], "structure": {"cell": {"a": 7.693, "c": 18.144}, "sites": [["K", "6c", 0, 0, 0.2382], ["Li", "3a", 0, 0, 0], ["Sb", "3b", 0, 0, 0.5], ["Br", "18f", 0.0042, 0.423, 0.7481]], "relaxed_in": "r²SCAN+rVV10", "starting_structure": "a calculated one from the Alexandria database"}, "values": {"mean_charges_e": {"K": 0.87, "Li": 0.91, "Sb": 1.45, "Br": -0.68}, "mean_basin_volumes_Å3": {"K": 23.4, "Li": 3.9, "Sb": 20.0, "Br": 39.9}}, "ground_state": {"method": "r²SCAN+rVV10", "program": "our DFT code", "energy_above_hull_meV_per_atom": 30, "magnetic_order": "none"}, "notes_on_the_results": {"notes": ["The remaining notes are on the crystal's structure and ground state.", "The crystal's relaxation began in space group R3 with 10 atoms in the primitive cell, and ended within 0.03 Å of the higher symmetry of space group R-3."]}, "run_times": {"this_property": ["Our DFT code, r²SCAN+rVV10 single point with Bader charges (10 atoms, 5×5×5 k-mesh): 38 s on 4 vCPUs (Intel Xeon)."]}}